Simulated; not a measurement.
{"formula": "Ga4SnTe7", "space_group": "Pmn2_1", "property": "electric field gradients and quadrupole couplings", "method": {"name": "r²SCAN+rVV10", "program": "dft", "known_error": "In our tests on 74 crystals, 83 quadrupole couplings of various elements lay typically 10% from the measured ones, and within 25% four times in five, though small ones can be far off."}, "notes": ["The gradients are for atoms at rest. Vzz is the tensor's principal value of largest size. A coupling is the size of eQVzz/h, for the isotope's tabulated quadrupole moment Q (Stone, IAEA, INDC(NDS)-0833, 2021). A site's number counts its element's sites in the structure's order.", "Spin–orbit coupling is left out, which can move the gradients at and beside Sn and Te. In our tests it moved some heavy elements' by next to nothing, and Bi's in Bi₂Se₃ by over half.", "The remaining notes are on the crystal's structure and ground state.", "Without spin–orbit coupling, a narrow gap in r²SCAN+rVV10 of a compound of Sb, Te, Hg or Tl can be too wide as well as too narrow."], "caution": "Some of these results are doubtful; see the notes after them.", "structure": {"cell": {"a": 16.445, "b": 7.137, "c": 6.787}, "sites": [["Ga", "4b", 0.1252, 0.1621, 0], ["Ga", "4b", 0.2477, 0.6776, 0.0055], ["Sn", "2a", 0, 0.4601, 0.5437], ["Te", "2a", 0, 0.3727, 0.1033], ["Te", "4b", 0.1164, 0.8264, 0.135], ["Te", "4b", 0.1167, 0.1521, 0.6086], ["Te", "4b", 0.2364, 0.6772, 0.6134]], "relaxed_in": "r²SCAN+rVV10", "starting_structure": "a calculated one from the Alexandria database"}, "values": {"sites": {"Ga1": {"Vzz_1e21_V_per_m2": -3.43, "asymmetry": 0.02, "Vzz_axis": "towards a neighbouring Te", "isotope": "69Ga", "quadrupole_coupling_size_MHz": 14.2, "highest_NQR_line_MHz": 7.1}, "Ga2": {"Vzz_1e21_V_per_m2": -3.93, "asymmetry": 0.42, "Vzz_axis": "towards a neighbouring Te", "isotope": "69Ga", "quadrupole_coupling_size_MHz": 16.3, "highest_NQR_line_MHz": 8.36}, "Sn": {"Vzz_1e21_V_per_m2": -11.7, "asymmetry": 0.86}, "Te1": {"Vzz_1e21_V_per_m2": -29.1, "asymmetry": 0.17}, "Te2": {"Vzz_1e21_V_per_m2": -50.5, "asymmetry": 0.44}, "Te3": {"Vzz_1e21_V_per_m2": -19.4, "asymmetry": 0.38}, "Te4": {"Vzz_1e21_V_per_m2": -24.2, "asymmetry": 0.03}}}, "ground_state": {"method": "r²SCAN+rVV10", "program": "dft", "energy_above_hull_meV_per_atom": 33, "magnetic_order": "none"}, "notes_on_the_results": {"notes": ["By Löwdin's projections, Ga1's p orbital along the axis of Vzz holds 0.66 electrons, and the two across it 0.63 each on average; Ga2's p orbital along the axis of Vzz holds 0.67 electrons, and the two across it 0.63 each on average. These counts move charge from anions to cations, so they compare only between sites with like neighbours, and to about 0.03 electron. In our tests an imbalance of under 0.2 electron followed the gradient poorly.", "Where the asymmetry is near 1, Vzz's sign and axis say little.", "The remaining notes are on the crystal's structure and ground state.", "Another structure of this formula, one built by analogy with a form of Ga₄SnSe₇, in space group Pc, lies 19 meV per atom below the crystal."]}, "run_times": {"this_property": ["r²SCAN+rVV10 single point with electric field gradients (24 atoms, 60 k-points): 75 s on 16 vCPUs (Intel Xeon).", "r²SCAN+rVV10 single point (24 atoms, 60 k-points): 87 s on 16 vCPUs (Intel Xeon).", "Together these used 43 vCPU-minutes."]}}